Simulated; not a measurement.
{"formula": "Mg2ZnO3", "space_group": "Cc", "property": "infrared spectrum", "method": {"name": "r²SCAN, from the harmonic vibrations at Γ and the Born charges", "program": "dft", "known_error": "In our tests of r²SCAN on 200 measured infrared and Raman lines of 41 crystals, half of the frequencies were within 1.6% and nine in ten within 7%, soft ones worst, but no intensity was compared with a measurement."}, "notes": ["By symmetry, the optical modes are 16A′ + 17A″, seen in both Raman and infrared spectra.", "Only a few kinds of bond are examined in naming a mode's motion, so it may also stretch others.", "The lines are at their harmonic, transverse frequencies. Stability away from Γ wasn't calculated. Intensities are areas, averaged over directions and for a mole of the formula as it's written. A relative one has the largest as 100. Brackets give the direction of the field that is absorbed. Only the main shares of the kinetic energy are given.", "The remaining notes are on the crystal's structure and ground state.", "The gap in r²SCAN is typically 20 to 30% too narrow, by our tests."], "caution": "The crystal's structure or ground state is in some doubt; see the notes after the results.", "values": {"infrared_active_lines": 33, "strongest_line_cm-1": 476, "its_intensity_km_per_mol": 709, "total_intensity_km_per_mol": 2990, "highest_polar_longitudinal_frequency_cm-1": 680, "lines": [{"frequency_cm-1": 119, "symmetry": "A′ (⊥ b)", "relative_intensity": 0, "raman_active": true, "kinetic_energy": "Zn 61%, O 20%, Mg 19%"}, {"frequency_cm-1": 120, "symmetry": "A″ (∥ b)", "relative_intensity": 0, "raman_active": true, "kinetic_energy": "Zn 64%, O 19%, Mg 16%"}, {"frequency_cm-1": 148, "symmetry": "A″ (∥ b)", "relative_intensity": 0, "raman_active": true, "kinetic_energy": "Zn 68%, Mg 16%, O 15%"}, {"frequency_cm-1": 168, "symmetry": "A′ (⊥ b)", "relative_intensity": 0, "raman_active": true, "kinetic_energy": "Zn 43%, Mg 34%, O 22%"}, {"frequency_cm-1": 194, "symmetry": "A′ (⊥ b)", "relative_intensity": 0, "raman_active": true, "kinetic_energy": "Mg 47%, Zn 27%, O 26%"}, {"frequency_cm-1": 203, "symmetry": "A″ (∥ b)", "relative_intensity": 0, "raman_active": true, "kinetic_energy": "Mg 48%, O 26%, Zn 26%"}, {"frequency_cm-1": 228, "symmetry": "A″ (∥ b)", "relative_intensity": 2, "raman_active": true, "kinetic_energy": "Zn 47%, Mg 35%, O 19%"}, {"frequency_cm-1": 251, "symmetry": "A′ (⊥ b)", "relative_intensity": 0, "raman_active": true, "kinetic_energy": "Mg 46%, Zn 29%, O 25%"}, {"frequency_cm-1": 283, "symmetry": "A′ (⊥ b)", "relative_intensity": 2, "raman_active": true, "kinetic_energy": "Mg 49%, O 27%, Zn 24%"}, {"frequency_cm-1": 286, "symmetry": "A″ (∥ b)", "relative_intensity": 0, "raman_active": true, "kinetic_energy": "Mg 54%, O 29%, Zn 17%"}, {"frequency_cm-1": 347, "symmetry": "A′ (⊥ b)", "relative_intensity": 5, "raman_active": true, "kinetic_energy": "Mg 57%, O 28%"}, {"frequency_cm-1": 367, "symmetry": "A″ (∥ b)", "relative_intensity": 1, "raman_active": true, "kinetic_energy": "Mg 62%, O 24%"}, {"frequency_cm-1": 375, "symmetry": "A′ (⊥ b)", "relative_intensity": 3, "raman_active": true, "kinetic_energy": "Mg 68%, O 23%"}, {"frequency_cm-1": 384, "symmetry": "A″ (∥ b)", "relative_intensity": 0, "raman_active": true, "kinetic_energy": "Mg 63%, O 27%"}, {"frequency_cm-1": 431, "symmetry": "A′ (⊥ b)", "relative_intensity": 59, "raman_active": true, "kinetic_energy": "O 79%", "motion": "stretches Zn–O"}, {"frequency_cm-1": 432, "symmetry": "A″ (∥ b)", "relative_intensity": 14, "raman_active": true, "kinetic_energy": "Mg 47%, O 46%", "motion": "stretches Zn–O"}, {"frequency_cm-1": 464, "symmetry": "A″ (∥ b)", "relative_intensity": 62, "raman_active": true, "kinetic_energy": "O 51%, Mg 47%"}, {"frequency_cm-1": 472, "symmetry": "A″ (∥ b)", "relative_intensity": 8, "raman_active": true, "kinetic_energy": "O 64%, Mg 33%", "motion": "stretches Zn–O and Mg–O"}, {"frequency_cm-1": 476, "symmetry": "A′ (⊥ b)", "relative_intensity": 100, "raman_active": true, "kinetic_energy": "O 64%, Mg 34%", "motion": "stretches Mg–O and Zn–O"}, {"frequency_cm-1": 482, "symmetry": "A′ (⊥ b)", "relative_intensity": 10, "raman_active": true, "kinetic_energy": "O 72%, Mg 26%", "motion": "stretches Mg–O and Zn–O"}, {"frequency_cm-1": 501, "symmetry": "A″ (∥ b)", "relative_intensity": 4, "raman_active": true, "kinetic_energy": "O 62%, Mg 37%", "motion": "stretches Mg–O"}, {"frequency_cm-1": 514, "symmetry": "A′ (⊥ b)", "relative_intensity": 2, "raman_active": true, "kinetic_energy": "O 88%", "motion": "stretches Mg–O"}, {"frequency_cm-1": 516, "symmetry": "A″ (∥ b)", "relative_intensity": 4, "raman_active": true, "kinetic_energy": "O 87%", "motion": "stretches Mg–O"}, {"frequency_cm-1": 523, "symmetry": "A″ (∥ b)", "relative_intensity": 2, "raman_active": true, "kinetic_energy": "O 86%", "motion": "stretches Mg–O"}, {"frequency_cm-1": 524, "symmetry": "A′ (⊥ b)", "relative_intensity": 0, "raman_active": true, "kinetic_energy": "O 88%", "motion": "stretches Zn–O and Mg–O"}, {"frequency_cm-1": 527, "symmetry": "A′ (⊥ b)", "relative_intensity": 22, "raman_active": true, "kinetic_energy": "O 65%, Mg 34%", "motion": "stretches Mg–O"}, {"frequency_cm-1": 529, "symmetry": "A′ (⊥ b)", "relative_intensity": 54, "raman_active": true, "kinetic_energy": "O 64%, Mg 36%", "motion": "stretches Mg–O"}, {"frequency_cm-1": 529, "symmetry": "A″ (∥ b)", "relative_intensity": 34, "raman_active": true, "kinetic_energy": "O 66%, Mg 33%", "motion": "stretches Mg–O"}, {"frequency_cm-1": 547, "symmetry": "A′ (⊥ b)", "relative_intensity": 12, "raman_active": true, "kinetic_energy": "O 74%, Mg 25%", "motion": "stretches Mg–O"}, {"frequency_cm-1": 548, "symmetry": "A″ (∥ b)", "relative_intensity": 1, "raman_active": true, "kinetic_energy": "O 76%, Mg 24%", "motion": "stretches Mg–O"}, {"frequency_cm-1": 549, "symmetry": "A″ (∥ b)", "relative_intensity": 7, "raman_active": true, "kinetic_energy": "O 76%, Mg 24%", "motion": "stretches Mg–O"}, {"frequency_cm-1": 552, "symmetry": "A′ (⊥ b)", "relative_intensity": 8, "raman_active": true, "kinetic_energy": "O 73%, Mg 27%", "motion": "stretches Mg–O"}, {"frequency_cm-1": 554, "symmetry": "A″ (∥ b)", "relative_intensity": 0, "raman_active": true, "kinetic_energy": "O 96%", "motion": "stretches Mg–O"}]}, "structure": {"cell": {"a": 5.581, "b": 9.655, "c": 5.591, "beta": 109.63}, "sites": [["Mg", "4a", 0, 0.0829, 0], ["Mg", "4a", 0.0025, 0.251, 0.5004], ["Zn", "4a", 0.0031, 0.416, 0.0025], ["O", "4a", 0.3751, 0.0837, 0.1251], ["O", "4a", 0.3763, 0.2515, 0.6271], ["O", "4a", 0.3798, 0.4159, 0.1264]], "relaxed_in": "r²SCAN", "starting_structure": "a calculated one from the Alexandria database"}, "ground_state": {"method": "r²SCAN", "program": "dft", "energy_above_hull_meV_per_atom": 94, "magnetic_order": "none"}, "notes_on_the_results": {"notes": ["The Born charges, as means over directions and each element's atoms, are 1.87 for Mg, 1.94 for Zn and −1.89 for O.", "The remaining notes are on the crystal's structure and ground state.", "Another structure of this formula, one from the Materials Project in space group P-3m1, lies 60 meV per atom below the crystal."]}, "run_times": {"this_property": ["r²SCAN DFPT Γ-point phonons, permittivity and Born charges with their ground state (12 atoms, 4×4×4 k-mesh, further k-points of its own for the field's response): 20 s on 16 vCPUs (AMD EPYC)."]}}